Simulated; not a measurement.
{"formula": "LaRh2Cu3", "space_group": "P6/mmm", "property": "orbital make-up of the electronic states", "method": {"name": "r²SCAN, with Löwdin's projections of the states", "program": "our DFT code", "known_error": "In our tests on 61 crystals, our DFT code and VASP agreed within 0.05 eV on a centre and 1 point on a share nine times in ten, but another choice of orbitals often changes a share by 10 to 60% of itself, and typically moves a centre by 0.1 eV, or by 0.3 for an early metal's d and 0.7 for a metal's p."}, "notes": ["Our DFT code projects the states on free atoms' orbitals, made orthogonal by Löwdin's method, and our own script averages over energy, so counts and shares are approximate.", "A shell's centre is the mean energy of the middle 80% of its filled states, over all its element's atoms, and its marks are the means around their 10% and 90% points. Its count includes its share of the bonds, so a formally empty shell has one too.", "Energies are from the Fermi level, and states are counted down to −12 eV, or −17 for La 5d. A shell may have gaps between its marks, so its centre is a mean and needn't be a level. Weight in a distant band can pull a mark far out, and the centre too.", "Densities of states are of both spins, and are converged to about 5%, except beside narrow peaks and in dips. Those at the Fermi level are averaged over about 0.1 eV, so beside a steep edge they take in its tail.", "The rest of the states lies in shells that aren't named, such as most elements' outer s, or in no orbital, as between the atoms. Most metals' empty p shells aren't projected on, so their neighbours' counts and shares take in part of that weight.", "The d shell of La is wide enough to take in part of the neighbours' states, so its weight in the filled states and at the Fermi level can be too high.", "The f shell of La is empty in the free atom, so its count is mixed in from other states, and its weight in the filled states and at the Fermi level depends much on the projection."], "values": {"filled_shells": {"La 5d": {"electrons_per_atom": 2.2, "centre_eV": -3.01, "lower_mark_eV": -5.1, "upper_mark_eV": -0.7}, "La 4f": {"electrons_per_atom": 0.3, "centre_eV": -1.87, "lower_mark_eV": -3.9, "upper_mark_eV": -0.3}, "Rh 4d": {"electrons_per_atom": 8.5, "centre_eV": -2.23, "lower_mark_eV": -4.2, "upper_mark_eV": -0.5}, "Cu 3d": {"electrons_per_atom": 9.7, "centre_eV": -2.84, "lower_mark_eV": -4.0, "upper_mark_eV": -1.5}}, "states_at_the_fermi_level_per_eV_per_atom": 0.82, "mean_states_per_eV_per_atom_in_ranges_from_the_fermi_level": {"−1.5 to 0 eV": 1.27, "−0.3 to 0 eV": 0.99, "0 to 0.3 eV": 0.73, "0 to 1.5 eV": 0.47}, "shares_at_the_fermi_level_percent": {"Rh 4d": 55, "La 5d": 12, "Cu 3d": 8, "La 4f": 2, "the rest": 24}, "states_at_the_fermi_level_per_eV_per_atom_of_its_element": {"La 5d": 0.58, "La 4f": 0.083, "Rh 4d": 1.34, "Cu 3d": 0.13}}, "structure": {"cell": {"a": 5.059, "c": 4.328}, "sites": [["La", "1a", 0, 0, 0], ["Rh", "2c", "1/3", "2/3", 0], ["Cu", "3g", 0.5, 0, 0.5]], "relaxed_in": "r²SCAN", "starting_structure": "a calculated one from the Alexandria database"}, "ground_state": {"method": "r²SCAN", "program": "our DFT code", "energy_above_hull_meV_per_atom": 79, "magnetic_order": "none"}, "notes_on_the_results": {"notes": ["Within 1.5 eV of the Fermi level the density of states, per eV and atom and averaged over about 0.1 eV, is highest (2.22) at −1.30 eV. It stays above half of that from −1.73 to −0.83 eV, which reaches beyond those 1.5 eV. Within 1.5 eV of the Fermi level it is lowest (0.19) at +0.65 eV."]}, "run_times": {"this_property": ["Our DFT code, r²SCAN single point with density of states (6 atoms, 8×8×8 k-mesh, 15×15×15 k-mesh for the density of states): 25 s on 4 vCPUs (AMD EPYC)."]}}